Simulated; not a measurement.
{"formula": "BeCN2", "space_group": "I-4m2", "property": "second-order optical susceptibility", "method": {"name": "r²SCAN perturbation theory to third order, for the electrons at low frequency with the ions held", "program": "The DFT code, with our own scripts for the figures over directions", "known_error": "In our tests on 17 crystals with gaps over 1.5 eV in r²SCAN, a main entry was typically 15% from the one measured with infrared light and at worst 3 times it, in NaNO₂, and small entries were far rougher."}, "notes": ["The response has local fields but no excitons, and keeps r²SCAN's own gap, which is about 4.1 eV on its k-mesh, though a mesh can miss the band edges.", "d is half of χ⁽²⁾, in Voigt's notation with x, y and z along a, b and c. Symmetry, and Kleinman's at low frequency, gives the entries that aren't listed, and all change sign in the inverted crystal.", "A powder's d is Kurtz and Perry's root mean square over orientations, which ignores phase matching. The largest d is a size, without its sign.", "Miller's ratio is the powder's d over the cube of the mean linear susceptibility.", "The remaining notes are on the crystal's structure and ground state.", "The gap in r²SCAN is typically 20 to 30% too narrow, by our tests."], "caution": "The crystal's structure or ground state is in some doubt; see the notes after the results.", "structure": {"cell": {"a": 2.97, "c": 8.571}, "sites": [["Be", "2a", 0, 0, 0], ["C", "2c", 0, 0.5, 0.25], ["N", "4f", 0, 0.5, 0.1076]], "relaxed_in": "r²SCAN", "starting_structure": "a calculated one from the Alexandria database"}, "values": {"powder_d_pm_per_V": 0.74, "largest_d_with_pump_and_harmonic_polarised_alike_pm_per_V": 1.02, "light_polarised_for_that_d": "at θ = 55° from z and φ = 0° from x", "d_pm_per_V": {"d31": -0.88}, "refractive_indices_for_light_polarised": {"across c": 1.627, "along c": 2.277}, "miller_ratio_pm_per_V": 0.048}, "ground_state": {"method": "r²SCAN", "program": "dft", "energy_above_hull_meV_per_atom": 57, "magnetic_order": "none"}, "notes_on_the_results": {"notes": ["The remaining notes are on the crystal's structure and ground state.", "The crystal lies 57 meV per atom above another structure of this formula, one from our own calculations in space group Cmc2_1."]}, "run_times": {"this_property": ["r²SCAN DFPT Raman tensors and χ⁽²⁾ with their ground state (4 atoms, 72 k-points, 576-point k-mesh for the density and further k-points of its own for the field's response): 15 s on 16 vCPUs (AMD EPYC)."]}}